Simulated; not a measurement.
{"formula": "Bi2(O2)F6", "space_group": "P2_1/c", "property": "band gap", "method": {"name": "HSE06, without phonons or spin–orbit coupling, but for the values that name the coupling", "program": "dft", "known_error": "We have no test on such magnets, and in our tests on 44 magnetic insulators of 3d metals HSE06 missed the measured gap by 0.7 eV on average."}, "notes": ["Whether the gap is direct is judged in the zone of the magnetic cell, which is twice as large as the crystal's primitive cell and folds its bands.", "That is with the moments along c, and is only an estimate, since a magnet's band edges may be other states in the two methods.", "The remaining notes are on the crystal's structure and ground state.", "r²SCAN can choose the wrong magnetic order, or give one to a crystal that really has none."], "caution": "The crystal's structure or ground state is in some doubt; see the notes after the results.", "structure": {"cell": {"a": 4.386, "b": 11.662, "c": 5.943, "beta": 94.75}, "sites": [["Bi", "4e", 0.2169, 0.1522, 0.4602], ["O", "4e", 0.1089, 0.5097, 0.5656], ["F", "4e", 0.051, 0.723, 0.3759], ["F", "4e", 0.2484, 0.5647, 0.0505], ["F", "4e", 0.4099, 0.1815, 0.8174]], "relaxed_in": "r²SCAN", "starting_structure": "a calculated one from the Alexandria database"}, "values": {"band_gap_eV": 4.24, "gap_type": "indirect", "least_direct_gap_eV": 4.29, "band_gap_with_spin_orbit_eV": 4.22, "sizes_of_the_largest_moments_within_atomic_spheres_μB": {"O": 0.56}}, "ground_state": {"method": "r²SCAN", "program": "dft", "energy_above_hull_meV_per_atom": 95, "band_gap_eV": 2.85, "band_gap_with_spin_orbit_eV": 2.83, "magnetic_order": "antiferromagnetic", "kind_of_order_is_decided_in_this_method": false}, "notes_on_the_results": {"notes": ["The gap with spin–orbit coupling is HSE06's, less the 0.02 eV that the coupling takes from the gap in r²SCAN on this structure.", "The remaining notes are on the crystal's structure and ground state.", "The magnetic order is undecided, since the lowest states are too close to rank with confidence.", "The gap depends on the order: in r²SCAN and on the same k-points, another state, with a net moment of 1.0 μB per formula unit, has a gap that is 0.12 eV narrower."]}, "run_times": {"this_property": ["HSE06 single point with band energies (40 atoms, 12 k-points, bands at 7 k-points, spin-polarised): 85 s on 32 vCPUs (Intel Xeon)."]}}